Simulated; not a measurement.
{"formula": "Li2UPuN4", "space_group": "I-4m2", "property": "Bader charges", "method": {"name": "r²SCAN, with Bader's analysis of the density", "program": "our DFT code", "known_error": "In our tests on over 100 crystals, our DFT code's and VASP's mean charges of an element differed by 0.01 e in the median, and by about 0.3 e at most, in perchlorates, where our DFT code's match a calculation with all the electrons."}, "notes": ["A Bader charge is not an oxidation state: in a salt it's usually smaller, and in an alloy it also counts how the atoms share the space.", "Our own script averages the atoms' charges, and gives any maximum of the density on a bond between two like atoms of a non-metal or metalloid to those atoms.", "The values leave out spin–orbit coupling.", "The remaining notes are on the crystal's structure and ground state.", "A partly filled 5f shell has several states in r²SCAN, and a calculation can end in one that is up to 0.1 eV per atom above the lowest, with another gap and another ranking of the magnetic orders. In our tests against measurement, r²SCAN bound U₂N₃ too strongly, by 0.12 to 0.15 eV per atom, though it had UN's formation energy right.", "r²SCAN puts the filled 5f levels of plutonium too high and the empty ones too low, so the real gap may be much wider than r²SCAN's.", "With spin–orbit coupling a gap in r²SCAN is usually too narrow, so it needn't be nearer the real one than the gap without.", "r²SCAN can choose the wrong magnetic order, or give one to a crystal that really has none."], "caution": "The crystal's structure or ground state is in some doubt; see the notes after the results.", "values": {"mean_charges_e": {"Li": 0.88, "U": 2.51, "Pu": 2.09, "N": -1.59}, "mean_basin_volumes_Å3": {"Li": 3.5, "U": 15.4, "Pu": 17.2, "N": 16.5}}, "structure": {"cell": {"a": 4.359, "c": 11.11}, "sites": [["Li", "2a", 0, 0, 0], ["Li", "2c", 0, 0.5, 0.25], ["U", "2b", 0, 0, 0.5], ["Pu", "2d", 0, 0.5, 0.75], ["N", "4e", 0, 0, 0.3033], ["N", "4f", 0, 0.5, 0.5308]], "relaxed_in": "r²SCAN", "starting_structure": "a calculated one from the Alexandria database"}, "ground_state": {"method": "r²SCAN", "program": "our DFT code", "energy_above_hull_meV_per_atom": 0, "magnetic_order": "ferromagnetic", "kind_of_order_is_decided_in_this_method": false}, "notes_on_the_results": {"notes": ["The remaining notes are on the crystal's structure and ground state.", "The ground state's moments on plutonium are the spins alone, without the orbital moments that spin–orbit coupling brings. The real moments on plutonium, and their order, may be quite different, or they may vanish.", "The magnetic order is undecided, since an order that lay near or below parallel spins in rougher runs has no final run on this structure.", "A distortion to a lower symmetry strains the crystal by up to 0.2% and shifts atoms by up to 0.02 Å, which is averaged out in the structure that is given."]}, "run_times": {"this_property": ["Our DFT code, r²SCAN single point with Bader charges (16 atoms, 240 k-points, spin-polarised): 2.2 min on 16 vCPUs (Intel Xeon)."]}}